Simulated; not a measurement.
{"film": "amorphous Ga₂O₃", "defect": "an oxygen vacancy", "method": "Plane-wave PAW DFT in VASP 6.6.1, with the potentials In_d, Ga_d_GW, Zn, O and H, at 450 eV, in a periodic amorphous cell of about 72 metal atoms, made self-consistent at the one k-point (¼, ¼, ¼). Each run begins with a rough one in PBEsol, which in a charged cell gives a BRMIX warning, as it starts from neutral atoms. Every run is a single point at a structure that r²SCAN relaxed in our DFT code, in a cell that a learned potential had quenched. A defect's structure is a minimum from a search about one site. It needn't be the lowest there, nor its charge the stable one. The cell has one defect for about 100 O, and a uniform background cancels any charge. Its O are matched to the perfect film's by the least movement, which also names any vacant site, and a distance from the defect is from the nearest of that site and its H. r²SCAN and LAK are meta-GGAs, and HSE06 is a screened hybrid. A shift is a core electron's binding energy, as XPS sees it, less its element's mean in the perfect cell. An initial-state shift has no hole, and is that of the depth of r²SCAN's 1s level, for the metals too. A shift with the hole comes from the cost in total energy of taking an electron from one atom's O 1s, In 3d, Ga 2p or Zn 2p shell and out of the cell, while the valence electrons relax, without spin, and the atoms and the other core electrons are held. That cost less the 1s level's depth is set against its mean over eight O, or two atoms of that metal, drawn at random from the perfect cell, and the difference is added to the initial-state shift. A defect's cell is aligned with the perfect one on the levels of the half of the atoms that lie furthest from the defect. The atoms described are any hydroxyl's O, the nearest metal to any H on metal and, where electrons are trapped, the nearby metal or pair of metals whose spheres gain most s electrons in r²SCAN. Beside an H, those must also match the metals that hold the electrons in our DFT code. If that leaves no O or no metal, the most changed one is added, which is that within 4 Å whose 1s level the defect moves most, up or down. In, Ga and Zn count as bonded to O within 2.65, 2.35 and 2.5 Å, and to H within 2.45, 2.2 and 2.25, and H to O within 1.3.", "film's_making": "The film is modelled by 8 cubic, periodic and stoichiometric cells of 180 atoms, with no surface and no hydrogen of their own. A learned potential cooled each from a melt, at 10 K/ps from 1,900 to 700 K, at no pressure. r²SCAN relaxed the cells to zero pressure, though a cube keeps a shear stress of about 1 GPa, and aged them: it put a vacancy (neutral, and +2) or a proton at each O, or a hydride beside each metal atom, relaxed, undid that and relaxed again, and kept any form that was over 0.04 eV lower with no O–O or metal–metal bond. A wider search can still find lower ones. A sputtered or ALD film isn't made so, and its structure may differ.", "known_errors": "An initial-state shift can have the wrong sign beside a defect: in our first 450 or so defects, r²SCAN's hole added 0.4 to 1.0 eV at a hydroxyl, and took 0.3 to 1.0 eV from a metal with trapped electrons, 0.2 ± 0.1 from a hydride's metal and 0.1 ± 0.2 from an O beside a vacancy. Beside a charged defect that was alone, with no free carriers, the shifts would be roughly 0.2 eV higher for each positive charge and lower for each negative one, which can be 100% of them, and that isn't added. The few drawn atoms leave the zero of the shifts with a hole unsure by about 0.04 eV, or 8% of a shift of 0.5 eV. In five defects' cells, a cutoff of 600 eV or four k-points moved r²SCAN's shifts by at most 0.01 eV, or 2% of their mean size. Between gases, such shifts were within about 5% of those of PySCF with all electrons, though each metal had only two or three gases. No larger cell was tried, and no second code has repeated a film.", "lab_check": "Against hydroxyls' measured O 1s shifts in eight crystalline hydroxides and oxyhydroxides, r²SCAN's were 14% (0.16 eV) off on average, mostly too small, which passes our bar of 25%. LAK's and HSE06's were 12% off. In amorphous InGaZnO₄, ZnGa₂O₄ and ZnAl₂O₄, seven separations of O 1s from a metal's line, less the same in that metal's own oxide, were 92% (0.23 eV) off in r²SCAN, which misses that bar, though the sources themselves scatter by 0.1 to 0.3 eV. The shifts of metal–metal bonds in GaSe and InSe had the right sign and were 33% too small, but are too few for a test. No shift at a vacancy or a hydride was checked.", "series": "XPS shifts: oxygen vacancies in amorphous Ga₂O₃", "cell": {"name": "cell 2, site 103", "atoms_with_no_defect": "Ga72 O108", "side_Å": 12.88, "film's_density_g/cm³": 5.26}, "charge": "0", "metals_about_the_vacant_site_in_the_perfect_film": "Ga3", "atoms_within_4_Å_of_the_defect_or_described_below,_by_their_numbers_in_this_cell,_xyz_in_Å": "the vacant site: 0.00 0.00 0.00; Ga 44: -1.51 -0.16 -0.28; Ga 64: 0.88 -1.34 -0.14; O 78: 1.80 -0.22 1.19; Ga 1: 1.49 1.50 0.75; O 139: 1.72 -0.19 -1.87; O 177: 0.11 2.75 0.56; O 165: -2.37 1.63 -0.23; O 75: -2.41 -1.13 1.18; O 172: 0.33 -2.65 1.25; O 88: -1.01 0.90 2.79; O 80: -2.58 -0.56 -1.78; O 175: -0.85 1.47 -2.74; O 169: 0.64 -2.71 -1.73; O 101: 2.70 -2.08 -0.44; Ga 6: -1.50 -2.78 1.36; O 160: 2.78 1.98 -0.45; Ga 25: -1.08 2.63 2.03; Ga 62: 1.05 -0.31 -3.57; Ga 32: -2.05 2.58 -1.81; Ga 53: 3.37 0.58 -1.57; O 173: 2.21 1.92 2.43; Ga 23: -2.56 -0.25 2.86", "atoms": [{"line": "O 1s of atom 177", "is": "the most changed O within 4 Å", "neighbours_(and_how_many_O_each_metal_has)": "Ga at 1.87 Å (4 O), Ga at 1.90 Å (4 O), Ga at 1.92 Å (4 O)", "from_the_defect_Å": 2.81, "in_the_perfect_film": "Ga at 1.88 Å (4 O), Ga at 1.88 Å (4 O), Ga at 1.96 Å (5 O)", "moved_from_there_Å": 0.08, "initial-state_shift_in_r²SCAN_eV": 0.79, "of_which_the_change_from_the_perfect_film_eV": 0.46, "shift_with_the_hole_eV": {"r²SCAN": 0.73, "LAK": 0.75, "HSE06": 0.75}}, {"line": "Ga 2p of atom 44", "is": "a metal with a share of the trapped electrons", "neighbours": "O at 1.88, 1.97 and 1.99 Å; nearest metal Ga at 2.67 Å", "from_the_defect_Å": 1.55, "in_the_perfect_film": "O at 1.82, 1.83, 1.86 and 1.87 Å; nearest metal Ga at 3.15 Å", "moved_from_there_Å": 0.36, "s_electrons_gained_in_r²SCAN": 0.14, "initial-state_shift_in_r²SCAN_eV": -0.14, "of_which_the_change_from_the_perfect_film_eV": -0.25, "shift_with_the_hole_eV": {"r²SCAN": -0.64, "LAK": -0.65, "HSE06": -0.67}}, {"line": "Ga 2p of atom 64", "is": "a metal with a share of the trapped electrons", "neighbours": "O at 1.97, 1.99, 1.99, 2.11 and 2.24 Å; nearest metal Ga at 2.67 Å", "from_the_defect_Å": 1.61, "in_the_perfect_film": "O at 1.93, 1.93, 1.98, 1.99, 2.00 and 2.24 Å; nearest metal Ga at 2.83 Å", "moved_from_there_Å": 0.35, "s_electrons_gained_in_r²SCAN": 0.05, "initial-state_shift_in_r²SCAN_eV": -0.2, "of_which_the_change_from_the_perfect_film_eV": -0.06, "shift_with_the_hole_eV": {"r²SCAN": -0.67, "LAK": -0.67, "HSE06": -0.71}}], "other_atoms_within_4_Å": {"columns": "the atom (and its neighbours), its distance from the defect in Å, its initial-state shift in r²SCAN, and the change in that from the perfect film, in eV", "rows": ["O 78 (Ga3, was Ga4) 2.17 -0.38 0.02", "Ga 1 (4 O, was 5 O) 2.25 0.09 0.17", "O 139 (Ga3, was Ga4) 2.54 -0.06 -0.10", "O 165 (Ga3) 2.88 0.12 -0.40", "O 75 (Ga3) 2.91 0.19 -0.34", "O 172 (Ga3) 2.95 -0.21 -0.19", "O 88 (Ga3) 3.10 0.50 0.03", "O 80 (Ga3) 3.18 -0.13 -0.26", "O 175 (Ga3) 3.23 0.05 -0.23", "O 169 (Ga3) 3.27 -0.58 -0.18", "O 101 (Ga3, was Ga4) 3.44 -0.57 -0.25", "Ga 6 (5 O) 3.44 0.23 -0.18", "O 160 (Ga3) 3.44 0.15 0.02", "Ga 25 (4 O) 3.49 0.27 0.06", "Ga 62 (4 O) 3.74 -0.14 -0.21", "Ga 32 (4 O) 3.76 0.41 -0.17", "Ga 53 (4 O) 3.77 -0.03 0.02", "O 173 (Ga3) 3.80 -0.07 -0.02", "Ga 23 (5 O) 3.85 0.79 -0.13"]}, "initial-state_shifts_in_r²SCAN_of_the_cell's_107_O": {"mean_change_from_the_perfect_film_of_the_13_within_4_Å_eV": -0.11, "greatest_eV": {"here": 0.88, "at_the_same_sites_in_the_perfect_film": 0.86}, "number_over_+0.8_eV": {"here": 1, "at_the_same_sites_in_the_perfect_film": 2}}, "mean_seconds_for_one_hole_on_16_vCPUs,_with_the_last_two_starting_from_r²SCAN's_orbitals": {"the start in PBEsol": 240, "r²SCAN": 298, "LAK": 324, "HSE06": 2445}, "run_times": ["r²SCAN ground state, with core levels and field gradients, in VASP, 2 runs (179 to 180 atoms): 594 to 929 s each on 16 vCPUs (AMD EPYC).", "single points with a core hole in r²SCAN, then LAK, then HSE06, in VASP, 3 runs (179 atoms): 2,851 to 3,569 s each on 16 vCPUs (AMD EPYC, Intel Xeon).", "LAK ground state, with core levels and field gradients, in VASP (179 atoms): 704 s on 16 vCPUs (Intel Xeon).", "HSE06 ground state, with core levels and field gradients, in VASP (179 atoms): 3,660 s on 16 vCPUs (AMD EPYC)."]}